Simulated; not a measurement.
{"formula": "CdZn4Te4Se", "space_group": "Imm2", "property": "point defect", "of": {"defect": "Se on Te's site", "site": ["Te", "4d", 0, 0.1029, 0.2845]}, "method": {"name": "r²SCAN+rVV10 supercell at one k-point, searched from several starting structures in PBEsol, corrected for its size, and set against HSE06's band edges", "program": "VASP 6.6.1, with our DFT code for the band edges and the permittivity, and pydefect 0.10.1 for the correction"}, "notes": ["An electron that might trap itself beside it wasn't sought. Only the nearest neighbours are listed, so longer bonds may be left out.", "The remaining notes are on the crystal's structure and ground state.", "The gap in r²SCAN+rVV10 is typically 20 to 30% too narrow, by our tests.", "With spin–orbit coupling a gap in r²SCAN+rVV10 is usually too narrow, so it needn't be nearer the real one than the gap without."], "caution": "Some of these results are doubtful; see the notes after them.", "values": {"host_band_gap_eV": 2.03, "stable_charges": [0], "transition_levels": [], "formation_energy_with_fermi_level_at_valence_band_top_eV": {"0": 0.13}, "formation_energy_with_fermi_level_in_mid_gap_eV": 0.13, "growth_for_these_energies": {"favours_the_defect": "most", "chemical_potentials_from_elements_at_0_K_eV": {"Se": -1.62, "Te": -1.03}, "in_equilibrium_with": ["the phases into which the crystal would decompose, in its place", "solid ZnSe from the Materials Project", "solid ZnTe from the Materials Project"]}}, "structure": {"cell": {"a": 4.304, "b": 21.417, "c": 6.097}, "sites": [["Cd", "2a", 0, 0, 0], ["Zn", "4d", 0, 0.2029, 0.0334], ["Zn", "4d", 0, 0.4032, 0.0313], ["Te", "4d", 0, 0.1029, 0.2845], ["Te", "4d", 0, 0.3027, 0.2844], ["Se", "2b", 0, 0.5, 0.2459]], "relaxed_in": "r²SCAN+rVV10", "starting_structure": "a calculated one, made by putting other elements into a structure from the Materials Project or the Crystallography Open Database and relaxing it with the learned potential PET-OMat"}, "ground_state": {"method": "r²SCAN+rVV10", "program": "our DFT code", "energy_above_hull_meV_per_atom": 13, "magnetic_order": "none"}, "notes_on_the_results": {"notes": ["Charges from +2 to −2 were calculated, in a supercell of 50 atoms whose images lie 10.5 Å apart. There, at one mean-value k-point, away from Γ, VASP relaxed 18 defect structures with PBEsol, and then, with r²SCAN+rVV10, the best at each charge that the defect held. A relaxation stops, often at its first step in the second functional, once it is predicted to gain under 4 meV more in the first or 8 meV in the second, and that gain is counted. One that runs out of steps may have up to 50 meV left. The size correction (after Kumagai and Oba) uses a static permittivity of 10.3. Of two sites it is on the one that is lowest at a charge of 0, by 0.02 eV in PBEsol. Its other charges were started only there, and on another site its levels may differ.", "Aligned by the mean electrostatic potential, HSE06's valence-band top lies 0.26 eV below r²SCAN+rVV10's, and its conduction-band bottom 0.22 eV above r²SCAN+rVV10's, whose gap is 1.55 eV with the supercell's settings. These values leave out spin–orbit coupling, which narrows the ground state's gap by 0.23 eV. Unless it is said below, a deep level stays put while those edges move, so its depth changes by that edge's shift.", "The defect is neutral at every Fermi level, with no level in the gap.", "At a charge of 0, it has 3 Zn at 2.49 Å and 1 Cd at 2.69 Å, where Te had 3 Zn at 2.63 Å and 1 Cd at 2.81 Å.", "These energies put the crystal 13 meV per atom above its competing phases of other formulas, which is within the functional's error, so it is taken as level with them, which narrows the chemical potentials' range or fixes them.", "With the Fermi level at the valence-band top, the formation energy is 2.18 eV at a charge of +2. By these runs that charge is never stable, and in a larger cell the defect may not keep it."], "on_the_method": {"known_error": "This sort of defect wasn't checked systematically, but donors' levels deeper than 0.1 eV were 0.4 eV from measured ones on average, and anion vacancies' 0.6 eV; formation energies were 0.5 eV off for Schottky and Frenkel pairs, nearly all in halides, and a like calculation of neutral oxygen vacancies was 0.8 eV off."}}, "run_times": {"this_property": ["Our DFT code, r²SCAN single point, 2 runs (10 atoms): 8 s (36 k-points) and 19 s (200 k-points) on 4 vCPUs (AMD EPYC 9R45).", "Our DFT code, r²SCAN single point with band energies, 2 runs (10 atoms, 36 k-points): 14 s (bands at 4 k-points) and 42 s (bands at 60 k-points) on 4 vCPUs (Intel Xeon).", "Our DFT code, HSE06 single point (10 atoms, 48 k-points): 87 s on 16 vCPUs (AMD EPYC).", "Our DFT code, r²SCAN single point with band energies (10 atoms, 100 k-points, bands at 4 k-points): 13 s on 4 vCPUs (AMD EPYC).", "Our DFT code, r²SCAN DFPT Γ-point phonons, permittivity and Born charges with their ground state (10 atoms, 64 k-points, 432-point k-mesh for the density and further k-points of its own for the field's response): 2.0 min on 16 vCPUs (AMD EPYC).", "pydefect, finite-size charge corrections, 14 runs: 2 to 3 s each on 4 vCPUs, summing to 30 s.", "Its runs, timed or not, include those on the perfect crystal, and any on an element, but not those behind its hull of competing phases."]}}